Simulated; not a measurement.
{"subject": "Segregation of Nb to the coincidence interface of Mo(110) with Si-terminated 3C-SiC(111)", "series": ["Guests at the coincidence interface of Mo(110) with Si-terminated 3C-SiC(111), in which the guest changes", "Nb at the interfaces of Mo (bcc), in which the other material or the faces that meet changes"], "method": "Plane-wave PAW r²SCAN, at a cutoff of 450 eV, with no spin–orbit coupling, zero-point energy or entropy. The periodic cell has 150 sites and one guest for every 0.84 nm² of the interface, 8.2 Å from its images. Its size is fixed, and its second interface, whose atoms are held, is 13.0 Å away across the Mo. The learned potential PET-MAD proposed forms at the interface from 26 starts. r²SCAN relaxed 7 of those forms, mostly the likeliest to be lowest. The perfect crystal, in a cell of 128 sites, was searched likewise. The starts had the guest both on sites and in holes, and an atom that it replaces goes to the perfect crystal. A guest beside a vacancy wasn't tried, and a large one may lie lower there. Nor was it tried on the sites of the SiC or inside that, where it may lie lower. Relaxations ran to 0.015 eV/Å, looser than the program's default, on 5 k-points with a Gaussian smearing of 0.25 eV. Each energy is a single point on 30 k-points, at a smearing of 0.15 eV, with a search for lower electronic states, extrapolated to no smearing. In those the program solves a few k-points and interpolates to the rest, which isn't its default, and the search's trials take a coarser mesh. The other cells' meshes are about as dense. The other methods are such single points on r²SCAN's lowest structures, scaled to their own volume of Mo: PBEsol (390 eV, lengths × 0.9932) and RPBE (390 eV, lengths × 1.008). Neighbours are an element's atoms up to 1.25 times as far as its nearest. A segregation energy is a form's energy less that of the guest's lowest form in the perfect crystal, so a negative one means that the interface binds it. Whether the guest would dissolve or precipitate isn't tested.", "known_errors": "In our tests on 6 cases at interfaces, twice the area moved the lowest segregation energy by 0.04 eV on average (8% of the mean size, and at most 0.11 eV), and the change in the work of separation by 0.07 eV on average (8% of the mean size, and at most 0.18 eV). Harder searches on other potentials found a form over 0.05 eV lower, in the bulk or at the interface, in none of 20 random cases, and on the faces in 4 of 20. None of those tests had a compound wire or SiO2. ", "lab_check": "Too few measurements could be compared to pass or fail our segregation energies at interfaces. Against the only one, a loosely measured enthalpy at Al's interface with Al₂O₃, r²SCAN bound the guest too weakly, by 57% of the measured size.", "clean_interface": {"method": "r²SCAN", "surface_cells_of_wire_and_partner": [6, 5], "angle_between_their_shortest_lattice_vectors_deg": 19.5, "wire_strain_percent": 0, "partner_principal_strains_percent": [2.3, 0.2], "wire_thickness_A": 13.0, "partner_thickness_A": 10.2, "wire_atoms_in_a_full_layer": 12, "wire_atoms_added_at_the_interface": -2, "wires_outer_layers": [{"atoms": 10, "spacing_from_the_partners_first_layer_A": 1.9}], "pairs_across_the_interface": {"Mo-C": {"shortest_A": 2.52, "within_2.76_A": {"pairs_per_nm2": 11.9, "mean_A": 2.53}}, "Mo-Si": {"shortest_A": 2.52, "within_3.18_A": {"pairs_per_nm2": 35.6, "mean_A": 2.62}}}, "work_of_separation_J_m2": 4.15, "parted_face": "The faces keep the interface's own arrangement or number of atoms, so they aren't both perfect.", "work_of_adhesion_against_a_perfect_face_J_m2": 3.71, "work_of_parting_one_layer_within_the_wire_J_m2": 5.89, "found_by": "learned potentials' searches over translations and the number of the wire's atoms, with the lowest forms relaxed in r²SCAN. The orientation and termination were chosen, and the interface was kept sharp."}, "in_the_perfect_crystal": [{"form": "in place of Mo", "r²SCAN": {"site_without_the_guest": {"neighbours": "14 Mo at a mean 2.91 Å", "Voronoi_volume_A3": 15.6}, "guest_to_neighbours_A": {"Mo": [2.75, 2.75, 2.75, 2.75, 2.75, 2.75, 2.75, 2.75, 3.16, 3.16, 3.16, 3.16, 3.16, 3.16]}, "guest_Voronoi_volume_A3": 15.9, "largest_move_of_the_host_A": 0.02, "guest_Bader_charge_e": 0.69}}], "at_the_interface": [{"form": "in place of Mo, 0.9 Å from the plane", "such_places_per_nm2": 2.37, "r²SCAN": {"site_without_the_guest": {"neighbours": "1 C at a mean 2.52 Å, 3 Si at a mean 2.63 Å and 8 Mo at a mean 2.99 Å", "Voronoi_volume_A3": 16.7}, "guest_to_neighbours_A": {"C": [2.53], "Si": [2.61, 2.68, 2.72], "Mo": [2.65, 2.88, 2.98, 3.02, 3.05, 3.09, 3.16, 3.24, 3.29, 3.3]}, "guest_Voronoi_volume_A3": 17.2, "largest_move_of_the_host_A": 0.06, "guest_Bader_charge_e": 0.84, "segregation_energy_eV": -0.3}}, {"form": "in place of Mo, 1.0 Å from the plane", "such_places_per_nm2": 2.37, "r²SCAN": {"site_without_the_guest": {"neighbours": "6 Mo at a mean 2.93 Å, 1 C at a mean 2.54 Å and 3 Si at a mean 2.63 Å", "Voronoi_volume_A3": 16.4}, "guest_to_neighbours_A": {"C": [2.54], "Mo": [2.56, 2.99, 3.0, 3.02, 3.06, 3.09, 3.19], "Si": [2.59, 2.66, 2.74]}, "guest_Voronoi_volume_A3": 16.9, "largest_move_of_the_host_A": 0.09, "guest_Bader_charge_e": 0.86, "segregation_energy_eV": -0.24}}, {"form": "in place of Mo, 0.9 Å from the plane (the roomiest site)", "such_places_per_nm2": 2.37, "r²SCAN": {"site_without_the_guest": {"neighbours": "1 C at a mean 2.52 Å, 3 Si at a mean 2.62 Å and 8 Mo at a mean 3.00 Å", "Voronoi_volume_A3": 16.7}, "guest_to_neighbours_A": {"C": [2.52], "Si": [2.64, 2.66, 2.67], "Mo": [2.66, 2.66, 3.0, 3.05, 3.16, 3.23, 3.26, 3.27, 3.28]}, "guest_Voronoi_volume_A3": 17.2, "largest_move_of_the_host_A": 0.07, "guest_Bader_charge_e": 0.86, "segregation_energy_eV": -0.23}}, {"form": "in place of Mo, 0.9 Å from the plane", "such_places_per_nm2": 2.37, "r²SCAN": {"site_without_the_guest": {"neighbours": "5 Mo at a mean 2.85 Å, 3 Si at a mean 2.63 Å and 1 C at a mean 2.53 Å", "Voronoi_volume_A3": 16.7}, "guest_to_neighbours_A": {"Mo": [2.49, 2.83, 3.02, 3.03, 3.06], "C": [2.55], "Si": [2.6, 2.66, 2.77]}, "guest_Voronoi_volume_A3": 17.5, "largest_move_of_the_host_A": 0.12, "guest_Bader_charge_e": 0.86, "segregation_energy_eV": -0.17}}, {"form": "in place of Mo, 0.9 Å from the plane", "such_places_per_nm2": 2.37, "r²SCAN": {"site_without_the_guest": {"neighbours": "3 Mo at a mean 2.71 Å, 1 C at a mean 2.53 Å and 3 Si at a mean 2.62 Å", "Voronoi_volume_A3": 16.5}, "guest_to_neighbours_A": {"Mo": [2.51, 2.82, 2.92, 3.07, 3.13], "C": [2.53], "Si": [2.6, 2.66, 2.71]}, "guest_Voronoi_volume_A3": 17.0, "largest_move_of_the_host_A": 0.09, "guest_Bader_charge_e": 0.85, "segregation_energy_eV": -0.13}}, {"form": "in place of Mo, 3.2 Å from the plane", "such_places_per_nm2": 2.37, "r²SCAN": {"site_without_the_guest": {"neighbours": "9 Mo at a mean 2.78 Å", "Voronoi_volume_A3": 16.0}, "guest_to_neighbours_A": {"Mo": [2.55, 2.73, 2.76, 2.77, 2.77, 2.8, 2.84, 3.02, 3.03, 3.13, 3.18]}, "guest_Voronoi_volume_A3": 16.5, "largest_move_of_the_host_A": 0.08, "guest_Bader_charge_e": 0.69, "segregation_energy_eV": 0.08}}, {"form": "in place of Mo, 3.2 Å from the plane (the tightest site)", "such_places_per_nm2": 2.37, "r²SCAN": {"site_without_the_guest": {"neighbours": "13 Mo at a mean 2.90 Å", "Voronoi_volume_A3": 15.9}, "guest_to_neighbours_A": {"Mo": [2.66, 2.7, 2.71, 2.72, 2.79, 2.8, 2.81, 2.96, 3.01, 3.15, 3.19, 3.23, 3.24]}, "guest_Voronoi_volume_A3": 16.4, "largest_move_of_the_host_A": 0.07, "guest_Bader_charge_e": 0.66, "segregation_energy_eV": 0.15}}], "lowest_form": {"segregation_energy_eV": {"r²SCAN": -0.3, "PBEsol": -0.25, "RPBE": -0.25}, "agreement": "The methods agree on the sign. In r²SCAN, PBEsol and RPBE the interface binds the guest. They span 0.05 eV, or 17% of the largest."}, "structure": {"about": "The lowest form at the interface, relaxed in r²SCAN, in Å, from the guest outwards. The interface is normal to z.", "cell": [[-2.729, 7.718, 0.0], [-10.914, 0.0, 0.0], [0.109, -0.55, 23.147]], "atoms": "Nb 0.00 0.00 0.00; C -0.10 -0.02 2.53; Si 1.74 -0.04 1.94; Mo -0.67 -1.24 -2.24; Si -1.05 1.53 1.93; Si -1.02 -1.58 1.96; Mo 1.23 1.39 -2.21; Mo -1.46 1.36 -2.21; Mo -0.25 3.01 0.01; Mo 2.61 1.57 0.03; Mo -0.24 -3.08 0.03; Mo -2.65 -1.72 0.03; Mo 2.04 -1.16 -2.24; Mo 2.82 -1.71 0.03; Mo -2.88 1.61 0.02; C 2.62 1.52 2.55; Si 1.67 3.06 1.92; C -0.13 3.06 2.55; C 2.63 -1.58 2.57; Si 1.68 -3.10 1.92; C -0.12 -3.12 2.57; C -2.85 1.52 2.55; C -2.84 -1.58 2.56; Si -3.74 -0.04 1.91; Mo -3.42 -1.16 -2.24; Si -0.10 -0.03 4.43; Mo 0.30 0.10 -4.46; Mo 4.00 1.35 -2.19; Mo -2.35 -3.73 -2.19; Mo -4.24 1.37 -2.19; Mo -2.34 3.86 -2.21; Si 4.42 1.50 1.93; Mo -2.42 0.10 -4.47; Si 4.44 -1.57 1.96; Mo -0.57 2.65 -4.46; Si -3.79 3.07 1.93; Mo 1.23 -2.48 -4.47; Si -3.77 -3.12 1.92; Mo -1.49 -2.49 -4.45; Mo 3.11 -3.72 -2.20; C 0.81 1.52 5.05; C 0.82 -1.57 5.04; Si 2.62 1.51 4.44; Si -0.10 3.06 4.44; C -1.92 -0.03 5.04; Si 2.63 -1.58 4.45; Mo 3.05 0.09 -4.47; Mo 4.80 -1.22 -2.18; Si -0.10 -3.12 4.45; Mo 3.13 3.86 -2.21; Mo 5.45 0.00 0.02; Si -2.84 1.51 4.44; Si -2.83 -1.58 4.44; Mo 2.14 2.65 -4.44; C 5.36 -0.03 2.54; Mo 5.20 -3.08 0.03; Mo -3.32 2.65 -4.45; C 3.54 -0.03 5.05; C -1.91 3.05 5.04; C -1.91 -3.12 5.04; Mo -5.73 2.98 0.00; Mo 3.96 -2.49 -4.45; Mo -4.24 -2.48 -4.46; C 5.34 -3.12 2.56; Mo -0.60 -1.20 -6.68; Mo -5.16 0.10 -4.45; C -5.58 3.05 2.55; C 3.55 3.05 5.04; C 3.55 -3.12 5.05; Mo 1.23 1.38 -6.69; Si 5.36 -0.03 4.44; Mo -1.50 1.38 -6.68; C -4.65 1.51 5.05; C -4.64 -1.57 5.04; Mo 2.14 -1.20 -6.66; Si 0.83 -1.57 6.94; Si 0.82 1.52 6.96; Si -1.91 -0.03 6.95; Mo -3.32 -1.20 -6.66; Si 5.36 -3.12 4.45; Si -5.56 3.05 4.44; Mo 0.32 3.96 -6.66; C -0.97 -1.57 7.54; C 1.73 -0.02 7.57; C -1.00 1.50 7.57; Si 3.55 -0.03 6.96; Si -1.90 3.05 6.94; Si -1.90 -3.12 6.95; Mo 3.95 1.37 -6.67; Mo -6.02 2.65 -4.46; Mo -4.23 1.38 -6.69; Mo -2.40 3.94 -6.67; C 1.73 -3.12 7.51; Mo 3.06 3.94 -6.67; C 1.76 3.05 7.56; Mo 4.86 -1.20 -6.68; Si 3.55 3.05 6.94; Si 3.55 -3.12 6.95; C -3.73 -0.02 7.57; Si -4.63 -1.57 6.94; Si -4.64 1.52 6.96; Mo 0.33 0.09 -8.88; C 4.48 -1.57 7.54; C 4.46 1.50 7.57; C -3.72 -3.12 7.51; C -3.70 3.05 7.56; Mo -2.39 0.10 -8.92; Mo -5.14 3.96 -6.66; Mo 1.21 -2.49 -8.89; Mo -0.61 2.65 -8.93; Mo -1.49 -2.48 -8.88; Mo 3.07 0.10 -8.92; Mo 2.13 2.67 -8.89; Si -1.01 -1.59 9.43; Si -0.97 1.52 9.48; Si 1.76 -0.05 9.49; Mo -3.33 2.67 -8.89; Mo 3.97 -2.48 -8.88; Si 1.75 -3.11 9.41; Si 1.74 3.08 9.48; Mo -4.25 -2.50 -8.89; Si -3.70 -0.05 9.49; C -0.09 -0.03 10.19; Mo -5.12 0.09 -8.88; C 2.66 -1.60 9.95; C -0.07 3.08 9.97; C -2.79 -1.60 9.95; C -0.04 -3.10 10.06; Si 4.45 -1.59 9.43; Si -3.71 -3.11 9.41; Si 4.49 1.52 9.48; C 2.68 1.52 10.17; Si -3.72 3.08 9.48; C -2.78 1.52 10.17; Mo -6.07 2.65 -8.93; Mo -0.49 -1.18 -11.13; Mo -1.51 1.37 -11.06; Mo 1.25 1.38 -11.11; Mo 2.20 -1.19 -11.06; C 5.37 -0.03 10.19; Mo -3.26 -1.19 -11.06; Mo 0.24 3.95 -11.05; C -5.52 3.08 9.97; Mo 3.95 1.37 -11.06; C 5.42 -3.10 10.06; Mo -4.21 1.38 -11.11; Mo -2.51 3.96 -11.16; Mo 2.95 3.96 -11.16; Mo 4.97 -1.18 -11.13; Mo -5.21 3.95 -11.05"}, "run_times": ["relaxations with the learned potential PET-MAD, which propose the guest's sites, 2 runs (128 to 150 atoms): 149 to 198 s each on 16 vCPUs (AMD EPYC, Intel Xeon).", "r²SCAN relaxation, 13 runs (128 to 150 atoms): 177 to 1,023 s each on 8 vCPUs (AMD EPYC, Intel Xeon).", "r²SCAN single point, with a search for lower electronic states, in the DFT code, 3 runs (128 to 150 atoms): 340 to 692 s each on 16 vCPUs (AMD EPYC).", "PBEsol stresses of the perfect crystal, for its lattice, in the DFT code (1 atoms): 5 s on 16 vCPUs (AMD EPYC).", "PBEsol single point, with a search for lower electronic states, in the DFT code, 2 runs (128 to 150 atoms): 19 to 24 s each on one H100.", "PBEsol single point, with a search for lower electronic states, in the DFT code, 2 runs (128 to 150 atoms): 18 to 23 s each on one H200.", "RPBE stresses of the perfect crystal, for its lattice, in the DFT code (1 atoms): 4 s on 16 vCPUs (AMD EPYC).", "RPBE single point, with a search for lower electronic states, in the DFT code, 2 runs (128 to 150 atoms): 20 to 22 s each on one H100.", "RPBE single point, with a search for lower electronic states, in the DFT code, 2 runs (128 to 150 atoms): 19 to 22 s each on one H200.", "r²SCAN single point, with a search for lower electronic states, in the DFT code, 7 runs (150 atoms): 34 to 39 s each on one H100."]}